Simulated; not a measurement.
{"formula": "LaGaF6", "space_group": "Fm-3m", "property": "band gap", "method": {"name": "HSE06, without phonons or spin–orbit coupling, but for the values that name the coupling", "program": "dft"}, "values": {"band_gap_eV": 8.95, "gap_type": "direct", "valence_top_at": "Γ", "conduction_bottom_at": "Γ", "least_direct_gap_eV": 8.95, "band_gap_with_spin_orbit_eV": 8.91}, "structure": {"cell": {"a": 8.439}, "sites": [["La", "4a", 0, 0, 0], ["Ga", "4b", 0.5, 0.5, 0.5], ["F", "24e", 0.2761, 0, 0]], "relaxed_in": "r²SCAN", "starting_structure": "a calculated one from the Alexandria database"}, "ground_state": {"method": "r²SCAN", "program": "dft", "energy_above_hull_meV_per_atom": 82, "band_gap_eV": 7.38, "magnetic_order": "none"}, "notes_on_the_results": {"notes": ["The gap with spin–orbit coupling is HSE06's, less the 0.04 eV that the coupling takes from the gap in r²SCAN on this structure."], "on_the_method": {"known_error": "In our tests on 19 halides to which it gave over 6 eV, HSE06 was 2 eV narrower than the measured gap on average."}}, "run_times": {"this_property": ["HSE06 single point (8 atoms, 4×4×4 k-mesh): 9 s on 16 vCPUs (AMD EPYC).", "r²SCAN+SOC single point with band energies (8 atoms, 4×4×4 k-mesh, with a search for the band edges over many further k-points): 6 s on 16 vCPUs (AMD EPYC).", "Together these used 4.0 vCPU-minutes.", "Of these, the runs added for a study of the band edges with spin–orbit coupling (methods run: r²SCAN+SOC) used 96 vCPU-seconds.", "A calculation may also rest on runs that weren't added for it."]}}